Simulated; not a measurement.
{"formula": "CrAsO4", "space_group": "Imma", "property": "surface energy and band edges", "of": {"face": "(1 1 0)", "terminations": ["O, with CrO2 at 0.37 Å beneath it as cut", "Cr, with O at 0.61 Å beneath it as cut"]}, "method": {"name": "r²SCAN+U (U = 1 eV on Cr) on a slab", "program": "dft"}, "notes": ["The cut breaks 9.0 Cr–O (1.98 to 2.01 Å) bonds per nm², for the two new faces together.", "The slab's two sides differ, so its energy and stress are their means, and any pair of numbers is in the order of the terminations.", "With a U, the d or f electrons at a face may have several states, and no other was sought.", "The slab is bare and stoichiometric. A learned potential (PET-OMat) chose its cut.", "The remaining notes are on the crystal's structure and ground state.", "A real form can lie above another if it is made at high pressure or temperature. DFT can also misrank two forms, as r²SCAN puts rutile above anatase, and hcp Co above bcc.", "In our tests on oxides, the gap in r²SCAN with a U missed measured ones by 0.5 eV on average, and was about as often too wide as too narrow.", "r²SCAN+U can choose the wrong magnetic order, or give one to a crystal that really has none."], "caution": "Some of these results are doubtful; see the notes after them.", "values": {"mean_surface_energy_J_per_m2": null, "ionisation_energy_eV": null, "electron_affinity_eV": null}, "structure": {"cell": {"a": 10.622, "b": 13.338, "c": 6.499}, "sites": [["Cr", "4a", 0, 0, 0], ["Cr", "8g", 0.25, 0.1357, 0.25], ["As", "4e", 0, 0.25, 0.061], ["As", "8g", 0.25, 0.5742, 0.25], ["O", "8h", 0, 0.144, 0.9248], ["O", "8i", 0.1287, 0.25, 0.2199], ["O", "16j", 0.1357, 0.0184, 0.2078], ["O", "16j", 0.2146, 0.1414, 0.5452]], "relaxed_in": "r²SCAN+U (U = 1 eV on Cr)", "starting_structure": "a calculated one from the Materials Project", "slab": {"atoms": 108, "thickness_A": 24.9, "surface_cell": {"a": 6.5, "b": 9.12, "gamma": 69.1}}}, "ground_state": {"method": "r²SCAN+U", "program": "dft", "energy_above_hull_meV_per_atom": 17, "magnetic_order": "ferrimagnetic", "kind_of_order_is_decided_in_this_method": false}, "notes_on_the_results": {"notes": ["As cut, the slab has an electric field inside, from a polar cut or from charge that passes between its sides, and it wasn't relaxed. Another termination of this face needn't have one. Such a field tilts a slab's levels, and makes its energy depend on its thickness. So its figures are unreliable, and none is given as a value.", "The remaining notes are on the crystal's structure and ground state.", "The crystal lies 17 meV per atom above another structure of this formula, one from our own calculations in space group Pbcn.", "The magnetic order is undecided, since the lowest states are too close to rank with confidence.", "The gap depends on the order: in r²SCAN+U and on the same k-points, another state, with opposed spins and no net moment, has a gap that is 0.16 eV narrower."], "on_the_method": {"known_error": "None applies, since it gives no value."}}, "run_times": {"this_property": ["The learned potential PET-OMat, first guess at the structure, which DFT may not use (36 atoms): 9 s on 4 vCPUs (Intel Xeon).", "The learned potential PET-OMat, screening and relaxations of candidate slabs, 5 runs: from 2.4 min (at most 96 atoms, 1 face) to 9.5 min (at most 200 atoms, 8 faces) on 16 vCPUs, summing to 26 min.", "r²SCAN+U single point, 31 runs (spin-polarised): from 21 s (36 atoms, 32 k-points) to 21 min (108 atoms, 45 k-points, cell with vacuum) on 16 vCPUs (AMD EPYC), summing to 3.1 h.", "r²SCAN+U relaxation in a fixed cell, 8 runs (spin-polarised, cell with vacuum): from 1.7 min (72 atoms, 6 k-points, 6 steps) to 12 min (108 atoms, 24 k-points, 7 steps) on 16 vCPUs (AMD EPYC), summing to 35 min.", "r²SCAN+U single point with band energies, 3 runs (spin-polarised): from 18 s (36 atoms, 24 k-points, bands at 1 k-point) to 12 min (108 atoms, 54 k-points, bands at 14 k-points, cell with vacuum) on 16 vCPUs (AMD EPYC), summing to 17 min.", "HSE06 single point with band energies (36 atoms, 24 k-points, bands at 3 k-points, spin-polarised): 96 s on 32 vCPUs (AMD EPYC).", "HSE06 single point (72 atoms, 2 k-points, spin-polarised, cell with vacuum): 2.5 min on 16 vCPUs (AMD EPYC).", "HSE06 single point, 2 runs (72 atoms, spin-polarised, cell with vacuum): 11 min (8 k-points) and 29 min (9 k-points) on 32 vCPUs (AMD EPYC).", "Together these used 94 vCPU-hours.", "These runs were for 8 cuts of its faces together."]}}